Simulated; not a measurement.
{"formula": "C8H10MnN12", "space_group": "P-1", "property": "infrared spectrum", "method": {"name": "r²SCAN+rVV10, from the harmonic vibrations at Γ and the Born charges, with those charges from Berry phases, and with the electronic permittivity in HSE06", "program": "dft", "known_error": "In our tests of r²SCAN on 200 measured infrared and Raman lines of 41 crystals, half of the frequencies were within 1.6% and nine in ten within 7%, soft ones worst, but no intensity was compared with a measurement; none of those tests was on a magnet."}, "notes": ["In our tests HSE06's electronic permittivity was 5% below the measured one in MnO, and 7 to 25% below PBEsol+U's in four oxides.", "By symmetry, the optical modes are 45Ag, seen in Raman spectra alone; and 45Au, seen in infrared spectra alone.", "Only a few kinds of bond are examined in naming a mode's motion, so it may also stretch others.", "The lines are at their harmonic, transverse frequencies. Stability away from Γ wasn't calculated. Intensities are areas, averaged over directions and for a mole of the formula as it's written. A relative one has the largest as 100, and is null where symmetry forbids the line. Only the main shares of the kinetic energy are given.", "Harmonic stretches of bonds to H lie several per cent above the real ones.", "The remaining notes are on the crystal's structure and ground state.", "r²SCAN makes azides too stable beside N₂. So an azide can seem stable though the real one would release energy by giving off N₂.", "Without a U, the gap in r²SCAN+rVV10 of a compound with moments on an open d shell can be several times too narrow.", "r²SCAN+rVV10 can choose the wrong magnetic order, or give one to a crystal that really has none."], "caution": "Some of these results are doubtful; see the notes after them.", "values": {"infrared_active_lines": 45, "strongest_line_cm-1": 2165, "its_intensity_km_per_mol": 4048, "total_intensity_km_per_mol": 14322, "highest_polar_longitudinal_frequency_cm-1": 3536, "lines": [{"frequency_cm-1": 40, "symmetry": "Au", "relative_intensity": 0, "raman_active": false, "kinetic_energy": "N 53%, Mn 22%, C 20%"}, {"frequency_cm-1": 58, "symmetry": "Ag", "relative_intensity": null, "raman_active": true, "kinetic_energy": "N 58%, C 39%", "motion": "shifts C₄H₅N₃ groups"}, {"frequency_cm-1": 74, "symmetry": "Ag", "relative_intensity": null, "raman_active": true, "kinetic_energy": "N 61%, C 35%"}, {"frequency_cm-1": 81, "symmetry": "Au", "relative_intensity": 0, "raman_active": false, "kinetic_energy": "N 55%, Mn 20%, C 19%"}, {"frequency_cm-1": 89, "symmetry": "Au", "relative_intensity": 0, "raman_active": false, "kinetic_energy": "N 85%"}, {"frequency_cm-1": 94, "symmetry": "Ag", "relative_intensity": null, "raman_active": true, "kinetic_energy": "N 55%, C 40%"}, {"frequency_cm-1": 103, "symmetry": "Ag", "relative_intensity": null, "raman_active": true, "kinetic_energy": "N 86%"}, {"frequency_cm-1": 105, "symmetry": "Au", "relative_intensity": 0, "raman_active": false, "kinetic_energy": "N 47%, C 30%, Mn 16%"}, {"frequency_cm-1": 117, "symmetry": "Ag", "relative_intensity": null, "raman_active": true, "kinetic_energy": "N 70%, C 23%", "motion": "turns C₄H₅N₃ groups"}, {"frequency_cm-1": 123, "symmetry": "Au", "relative_intensity": 0, "raman_active": false, "kinetic_energy": "N 69%, C 16%"}, {"frequency_cm-1": 137, "symmetry": "Au", "relative_intensity": 0, "raman_active": false, "kinetic_energy": "N 51%, C 31%", "motion": "turns C₄H₅N₃ groups"}, {"frequency_cm-1": 139, "symmetry": "Ag", "relative_intensity": null, "raman_active": true, "kinetic_energy": "C 48%, N 45%"}, {"frequency_cm-1": 150, "symmetry": "Ag", "relative_intensity": null, "raman_active": true, "kinetic_energy": "N 59%, C 33%", "motion": "turns C₄H₅N₃ groups"}, {"frequency_cm-1": 158, "symmetry": "Au", "relative_intensity": 0, "raman_active": false, "kinetic_energy": "N 54%, C 34%", "motion": "turns C₄H₅N₃ groups"}, {"frequency_cm-1": 178, "symmetry": "Ag", "relative_intensity": null, "raman_active": true, "kinetic_energy": "N 80%, C 17%"}, {"frequency_cm-1": 189, "symmetry": "Ag", "relative_intensity": null, "raman_active": true, "kinetic_energy": "N 74%, C 21%"}, {"frequency_cm-1": 198, "symmetry": "Au", "relative_intensity": 0, "raman_active": false, "kinetic_energy": "N 57%, Mn 22%, C 18%"}, {"frequency_cm-1": 208, "symmetry": "Ag", "relative_intensity": null, "raman_active": true, "kinetic_energy": "N 98%", "motion": "turns N₃ groups"}, {"frequency_cm-1": 221, "symmetry": "Ag", "relative_intensity": null, "raman_active": true, "kinetic_energy": "C 45%, N 36%, H 19%", "motion": "bends C₄H₅N₃ groups"}, {"frequency_cm-1": 224, "symmetry": "Au", "relative_intensity": 4, "raman_active": false, "kinetic_energy": "Mn 52%, N 46%"}, {"frequency_cm-1": 230, "symmetry": "Au", "relative_intensity": 0, "raman_active": false, "kinetic_energy": "C 43%, N 38%, H 17%", "motion": "bends C₄H₅N₃ groups"}, {"frequency_cm-1": 243, "symmetry": "Au", "relative_intensity": 6, "raman_active": false, "kinetic_energy": "N 51%, Mn 47%", "motion": "stretches Mn–N"}, {"frequency_cm-1": 246, "symmetry": "Ag", "relative_intensity": null, "raman_active": true, "kinetic_energy": "N 97%", "motion": "shifts N₃ groups"}, {"frequency_cm-1": 261, "symmetry": "Au", "relative_intensity": 5, "raman_active": false, "kinetic_energy": "N 60%, Mn 38%", "motion": "stretches Mn–N"}, {"frequency_cm-1": 427, "symmetry": "Au", "relative_intensity": 2, "raman_active": false, "kinetic_energy": "N 50%, C 33%, H 17%", "motion": "bends C₄H₅N₃ groups"}, {"frequency_cm-1": 430, "symmetry": "Ag", "relative_intensity": null, "raman_active": true, "kinetic_energy": "N 51%, C 27%, H 22%", "motion": "bends C₄H₅N₃ groups"}, {"frequency_cm-1": 435, "symmetry": "Ag", "relative_intensity": null, "raman_active": true, "kinetic_energy": "N 51%, C 27%, H 22%", "motion": "bends C₄H₅N₃ groups"}, {"frequency_cm-1": 463, "symmetry": "Au", "relative_intensity": 3, "raman_active": false, "kinetic_energy": "N 52%, H 25%, C 23%", "motion": "bends C₄H₅N₃ groups"}, {"frequency_cm-1": 544, "symmetry": "Au", "relative_intensity": 0, "raman_active": false, "kinetic_energy": "C 54%, N 27%, H 19%", "motion": "bends C₄H₅N₃ groups"}, {"frequency_cm-1": 550, "symmetry": "Ag", "relative_intensity": null, "raman_active": true, "kinetic_energy": "C 51%, N 31%, H 18%", "motion": "bends C₄H₅N₃ groups"}, {"frequency_cm-1": 579, "symmetry": "Ag", "relative_intensity": null, "raman_active": true, "kinetic_energy": "N 39%, C 36%, H 25%", "motion": "bends C₄H₅N₃ groups"}, {"frequency_cm-1": 580, "symmetry": "Au", "relative_intensity": 10, "raman_active": false, "kinetic_energy": "H 39%, N 34%, C 27%", "motion": "bends C₄H₅N₃ groups"}, {"frequency_cm-1": 608, "symmetry": "Ag", "relative_intensity": null, "raman_active": true, "kinetic_energy": "H 57%, N 30%", "motion": "bends C₄H₅N₃ groups"}, {"frequency_cm-1": 611, "symmetry": "Au", "relative_intensity": 3, "raman_active": false, "kinetic_energy": "N 56%, H 32%"}, {"frequency_cm-1": 621, "symmetry": "Ag", "relative_intensity": null, "raman_active": true, "kinetic_energy": "N 84%", "motion": "bends N₃ groups"}, {"frequency_cm-1": 621, "symmetry": "Au", "relative_intensity": 5, "raman_active": false, "kinetic_energy": "N 64%, H 28%", "motion": "bends N₃ groups"}, {"frequency_cm-1": 632, "symmetry": "Ag", "relative_intensity": null, "raman_active": true, "kinetic_energy": "N 99%", "motion": "bends N₃ groups"}, {"frequency_cm-1": 634, "symmetry": "Au", "relative_intensity": 0, "raman_active": false, "kinetic_energy": "N 99%", "motion": "bends N₃ groups"}, {"frequency_cm-1": 670, "symmetry": "Au", "relative_intensity": 0, "raman_active": false, "kinetic_energy": "N 50%, C 44%", "motion": "bends C₄H₅N₃ groups"}, {"frequency_cm-1": 673, "symmetry": "Ag", "relative_intensity": null, "raman_active": true, "kinetic_energy": "N 53%, C 42%", "motion": "bends C₄H₅N₃ groups"}, {"frequency_cm-1": 719, "symmetry": "Ag", "relative_intensity": null, "raman_active": true, "kinetic_energy": "H 91%", "motion": "bends C₄H₅N₃ groups"}, {"frequency_cm-1": 737, "symmetry": "Au", "relative_intensity": 9, "raman_active": false, "kinetic_energy": "H 74%, C 15%", "motion": "bends C₄H₅N₃ groups"}, {"frequency_cm-1": 762, "symmetry": "Ag", "relative_intensity": null, "raman_active": true, "kinetic_energy": "C 40%, H 34%, N 26%", "motion": "bends C₄H₅N₃ groups"}, {"frequency_cm-1": 772, "symmetry": "Au", "relative_intensity": 2, "raman_active": false, "kinetic_energy": "H 44%, C 32%, N 24%", "motion": "bends C₄H₅N₃ groups"}, {"frequency_cm-1": 824, "symmetry": "Au", "relative_intensity": 2, "raman_active": false, "kinetic_energy": "H 68%, C 30%", "motion": "bends C₄H₅N₃ groups"}, {"frequency_cm-1": 825, "symmetry": "Ag", "relative_intensity": null, "raman_active": true, "kinetic_energy": "H 66%, C 31%", "motion": "bends C₄H₅N₃ groups"}, {"frequency_cm-1": 892, "symmetry": "Au", "relative_intensity": 0, "raman_active": false, "kinetic_energy": "C 46%, N 44%"}, {"frequency_cm-1": 893, "symmetry": "Ag", "relative_intensity": null, "raman_active": true, "kinetic_energy": "C 47%, N 43%"}, {"frequency_cm-1": 916, "symmetry": "Ag", "relative_intensity": null, "raman_active": true, "kinetic_energy": "H 62%, C 37%", "motion": "bends C₄H₅N₃ groups"}, {"frequency_cm-1": 916, "symmetry": "Au", "relative_intensity": 0, "raman_active": false, "kinetic_energy": "H 62%, C 37%", "motion": "bends C₄H₅N₃ groups"}, {"frequency_cm-1": 954, "symmetry": "Au", "relative_intensity": 0, "raman_active": false, "kinetic_energy": "H 71%, C 29%", "motion": "bends C₄H₅N₃ groups"}, {"frequency_cm-1": 962, "symmetry": "Ag", "relative_intensity": null, "raman_active": true, "kinetic_energy": "H 72%, C 28%", "motion": "bends C₄H₅N₃ groups"}, {"frequency_cm-1": 1035, "symmetry": "Ag", "relative_intensity": null, "raman_active": true, "kinetic_energy": "C 47%, N 44%", "motion": "bends C₄H₅N₃ groups"}, {"frequency_cm-1": 1035, "symmetry": "Au", "relative_intensity": 4, "raman_active": false, "kinetic_energy": "C 45%, N 45%", "motion": "bends C₄H₅N₃ groups"}, {"frequency_cm-1": 1086, "symmetry": "Ag", "relative_intensity": null, "raman_active": true, "kinetic_energy": "C 38%, H 37%, N 25%"}, {"frequency_cm-1": 1091, "symmetry": "Au", "relative_intensity": 1, "raman_active": false, "kinetic_energy": "C 39%, H 35%, N 26%"}, {"frequency_cm-1": 1119, "symmetry": "Ag", "relative_intensity": null, "raman_active": true, "kinetic_energy": "H 54%, C 35%", "motion": "bends C₄H₅N₃ groups"}, {"frequency_cm-1": 1119, "symmetry": "Au", "relative_intensity": 2, "raman_active": false, "kinetic_energy": "H 56%, C 35%", "motion": "bends C₄H₅N₃ groups"}, {"frequency_cm-1": 1208, "symmetry": "Au", "relative_intensity": 1, "raman_active": false, "kinetic_energy": "H 73%, C 21%", "motion": "bends C₄H₅N₃ groups"}, {"frequency_cm-1": 1210, "symmetry": "Ag", "relative_intensity": null, "raman_active": true, "kinetic_energy": "H 75%, C 20%", "motion": "bends C₄H₅N₃ groups"}, {"frequency_cm-1": 1304, "symmetry": "Ag", "relative_intensity": null, "raman_active": true, "kinetic_energy": "N 42%, C 39%, H 19%", "motion": "stretches C–N antisymmetrically"}, {"frequency_cm-1": 1307, "symmetry": "Au", "relative_intensity": 2, "raman_active": false, "kinetic_energy": "N 42%, C 41%, H 17%", "motion": "stretches C–N antisymmetrically"}, {"frequency_cm-1": 1351, "symmetry": "Au", "relative_intensity": 0, "raman_active": false, "kinetic_energy": "N 57%, H 36%"}, {"frequency_cm-1": 1352, "symmetry": "Ag", "relative_intensity": null, "raman_active": true, "kinetic_energy": "N 47%, H 42%"}, {"frequency_cm-1": 1355, "symmetry": "Au", "relative_intensity": 3, "raman_active": false, "kinetic_energy": "N 59%, H 34%"}, {"frequency_cm-1": 1357, "symmetry": "Ag", "relative_intensity": null, "raman_active": true, "kinetic_energy": "N 68%, H 25%", "motion": "stretches N–N symmetrically"}, {"frequency_cm-1": 1380, "symmetry": "Ag", "relative_intensity": null, "raman_active": true, "kinetic_energy": "H 50%, C 42%", "motion": "bends C₄H₅N₃ groups"}, {"frequency_cm-1": 1383, "symmetry": "Au", "relative_intensity": 1, "raman_active": false, "kinetic_energy": "H 50%, C 42%"}, {"frequency_cm-1": 1471, "symmetry": "Au", "relative_intensity": 13, "raman_active": false, "kinetic_energy": "C 46%, H 29%, N 25%", "motion": "stretches C–N"}, {"frequency_cm-1": 1482, "symmetry": "Ag", "relative_intensity": null, "raman_active": true, "kinetic_energy": "C 47%, N 28%, H 25%", "motion": "stretches C–N"}, {"frequency_cm-1": 1512, "symmetry": "Ag", "relative_intensity": null, "raman_active": true, "kinetic_energy": "C 53%, H 34%", "motion": "stretches C–N"}, {"frequency_cm-1": 1517, "symmetry": "Au", "relative_intensity": 1, "raman_active": false, "kinetic_energy": "C 52%, H 28%, N 21%", "motion": "stretches C–N"}, {"frequency_cm-1": 1556, "symmetry": "Ag", "relative_intensity": null, "raman_active": true, "kinetic_energy": "C 61%, N 30%", "motion": "stretches C–N antisymmetrically"}, {"frequency_cm-1": 1567, "symmetry": "Au", "relative_intensity": 8, "raman_active": false, "kinetic_energy": "C 59%, N 23%, H 18%", "motion": "stretches C–N antisymmetrically"}, {"frequency_cm-1": 1624, "symmetry": "Au", "relative_intensity": 5, "raman_active": false, "kinetic_energy": "C 64%, H 24%"}, {"frequency_cm-1": 1630, "symmetry": "Ag", "relative_intensity": null, "raman_active": true, "kinetic_energy": "C 70%, H 16%", "motion": "stretches C–N"}, {"frequency_cm-1": 1678, "symmetry": "Au", "relative_intensity": 11, "raman_active": false, "kinetic_energy": "H 65%, N 18%, C 17%", "motion": "bends C₄H₅N₃ groups"}, {"frequency_cm-1": 1681, "symmetry": "Ag", "relative_intensity": null, "raman_active": true, "kinetic_energy": "H 79%", "motion": "bends C₄H₅N₃ groups"}, {"frequency_cm-1": 2165, "symmetry": "Au", "relative_intensity": 100, "raman_active": false, "kinetic_energy": "N 100%", "motion": "stretches N–N antisymmetrically"}, {"frequency_cm-1": 2179, "symmetry": "Ag", "relative_intensity": null, "raman_active": true, "kinetic_energy": "N 100%", "motion": "stretches N–N antisymmetrically"}, {"frequency_cm-1": 3126, "symmetry": "Au", "relative_intensity": 2, "raman_active": false, "kinetic_energy": "H 92%", "motion": "stretches C–H"}, {"frequency_cm-1": 3129, "symmetry": "Ag", "relative_intensity": null, "raman_active": true, "kinetic_energy": "H 92%", "motion": "stretches C–H"}, {"frequency_cm-1": 3198, "symmetry": "Au", "relative_intensity": 0, "raman_active": false, "kinetic_energy": "H 92%", "motion": "stretches C–H"}, {"frequency_cm-1": 3198, "symmetry": "Ag", "relative_intensity": null, "raman_active": true, "kinetic_energy": "H 92%", "motion": "stretches C–H"}, {"frequency_cm-1": 3204, "symmetry": "Ag", "relative_intensity": null, "raman_active": true, "kinetic_energy": "H 91%", "motion": "stretches C–H"}, {"frequency_cm-1": 3204, "symmetry": "Au", "relative_intensity": 1, "raman_active": false, "kinetic_energy": "H 91%", "motion": "stretches C–H"}, {"frequency_cm-1": 3235, "symmetry": "Ag", "relative_intensity": null, "raman_active": true, "kinetic_energy": "H 94%", "motion": "stretches N–H"}, {"frequency_cm-1": 3276, "symmetry": "Au", "relative_intensity": 92, "raman_active": false, "kinetic_energy": "H 94%", "motion": "stretches N–H"}, {"frequency_cm-1": 3521, "symmetry": "Au", "relative_intensity": 50, "raman_active": false, "kinetic_energy": "H 92%", "motion": "stretches N–H"}, {"frequency_cm-1": 3525, "symmetry": "Ag", "relative_intensity": null, "raman_active": true, "kinetic_energy": "H 92%", "motion": "stretches N–H"}]}, "structure": {"cell": {"a": 3.43, "b": 7.633, "c": 12.36, "alpha": 102.11, "beta": 97.06, "gamma": 97.99}, "sites": [["Mn", "1a", 0, 0, 0], ["C", "2i", 0.0245, 0.2989, 0.2138], ["C", "2i", 0.0487, 0.3871, 0.3281], ["C", "2i", 0.1853, 0.0431, 0.265], ["C", "2i", 0.2115, 0.1305, 0.376], ["N", "2i", 0.02, 0.4411, 0.6434], ["N", "2i", 0.0908, 0.1308, 0.1838], ["N", "2i", 0.1444, 0.3001, 0.4088], ["N", "2i", 0.4597, 0.8297, 0.0286], ["N", "2i", 0.4654, 0.3858, 0.8628], ["N", "2i", 0.4952, 0.7194, 0.0837], ["H", "2i", 0.0549, 0.6317, 0.8515], ["H", "2i", 0.07, 0.3938, 0.5632], ["H", "2i", 0.1601, 0.3931, 0.7053], ["H", "2i", 0.2396, 0.9051, 0.2404], ["H", "2i", 0.2883, 0.061, 0.4419]], "relaxed_in": "r²SCAN+rVV10", "starting_structure": "a measured one from the Crystallography Open Database"}, "ground_state": {"method": "r²SCAN+rVV10", "program": "dft", "energy_above_hull_meV_per_atom": 242, "magnetic_order": "ferromagnetic", "kind_of_order_is_decided_in_this_method": false}, "notes_on_the_results": {"notes": ["The second strongest line, at 3276 cm⁻¹, is 92% as strong as the strongest, so a small error could make them change places.", "The Born charges, as means over directions and each element's atoms, are 2.39 for Mn, 0.25 for C, −0.59 for N and 0.28 for H. A line's dipole needn't follow from the mean Born charges, since their principal values run from −0.63 to 2.35 for C, from −2.77 to 3.90 for N and from −0.16 to 1.44 for H.", "The lowest vibration at Γ, at 40 cm⁻¹, is too near zero to tell whether the crystal would distort.", "The remaining notes are on the crystal's structure and ground state.", "The magnetic order is undecided, since the lowest states are too close to rank with confidence."]}, "run_times": {"this_property": ["r²SCAN+rVV10 finite-difference Γ-point phonons with their ground state (31 atoms, 56 k-points, spin-polarised): 11 min on 16 vCPUs (AMD EPYC).", "r²SCAN+rVV10 single point with Berry-phase polarisation, 94 runs (31 atoms, 108 k-points, spin-polarised): 10 to 59 s each on 16 vCPUs, summing to 37 min.", "HSE06 single point (31 atoms, 16 k-points, spin-polarised): 28 s on 16 vCPUs (AMD EPYC).", "HSE06 DFPT permittivity and Born charges with their ground state (31 atoms, 16 k-points, further k-points of its own for the field's response, spin-polarised): 2.9 min on 32 vCPUs (AMD EPYC).", "Together these used 14 vCPU-hours."]}}